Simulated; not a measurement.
{"subject": "A step of wet etching: the Zr–N bond of Zr(OH)₃–NH₂, attacked in water by HF with H₃O⁺, with 3 further water molecules", "context": "The cluster is a free molecule that stands for one site of the oxidised surface of a nitride of Zr, with no lattice to hold it. A metal starts with at most four neighbours here, fewer than it has in many solids, and so may react far more easily than its film. Its levels include its uptake of water, which is taken to be fast, so they aren't like for like with a nonmetal's. It can take up only the case's own few waters, which it shares with any second metal, so it may still have too few. The etchant is met in acidified HF. Clusters and etchants are crossed systematically, so this needn't be a workable etch, and one step's rate isn't a film's etch rate.", "cluster_smiles": "[OH][Zr:1]([OH])([OH])[NH2:2]", "etchant_smiles": "[FH:3].[OH3+]", "numbered_atoms": "1 is the centre, 2 leaves it, and 3 or an atom like it attacks. Protons on N, O, S and halogens are free to move, so the names are of the starting forms.", "total_charge": 1, "method": {"search": "A learned potential (OrbMol-v2), with a correction for the solvent that we fitted to DFT, searched at random for the complexes, intermediates and saddles, with protons passing directly or by way of the other molecules. It kept only paths on which the named etchant breaks the named bond, though a water may bind the centre too, and which leave the cluster's other bonds whole. So an attack by another of the molecules, on another bond or on a capping group may be faster. Most of that search ran on a quicker network that we taught to copy the potential, which then refined the lowest. A second search tried more of the waters on each metal, and other ways of sharing them and their protons, at the minima and saddles of the likelier paths, and a third did so again at those that then seemed to decide the barrier. DFT converged those that seemed clearly lower, and ωB97M-V chose among them. B3LYP-D4 binds each of a metal's ligands about 10 kJ/mol more weakly than ωB97M-V. That, and its liking for H₃O⁺, were then allowed for in choosing those forms, the paths and the side wells. All structures are closed shells, so no path by way of radicals, or of the solid's own electrons and holes, was searched.", "structures_and_vibrations": "B3LYP-D4 in PySCF, in a C-PCM continuum of water with SMD's radii (but at least 2 Å for metals), then converged the lowest candidates, followed each saddle downhill to both its ends by relaxations in short steps, and gave the vibrations, by differences of its forces. Its basis is def2-SVP on H to F, and def2-TZVP on heavier atoms without the main groups' f functions, with diffuse functions on N, chalcogens and halogens. Every structure, vibration and energy here is from DFT or beyond. ", "energies": "Final energies are single points by PySCF, in the def2-TZVPD basis with density fitting, in SMD's continuum of water at 25 °C, with SMD18's radii for Br and I and at least 2 Å for each metal. Elements past Kr have def2's scalar-relativistic core potentials, and there is no other relativity, no spin–orbit coupling and no counterpoise correction. The second continuum is C-PCM, with 1.2 times the van der Waals radii (1.32 Å for H, and at least 2.4 Å for metals) and no surface tensions. The values in a vacuum are on the same structures. There most ions with two or more negative charges don't bind their last electrons, which only the basis holds in. CCSD(T) is a composite estimate of its basis limit in a vacuum, with ωB97M-V's solvation energy added: Hartree–Fock in quadruple zeta, MP2's correlation extrapolated from triple and quadruple zeta (both by PySCF), and Psi4's DLPNO-CCSD(T) less its local MP2 in triple zeta, with its normal cut-offs, but for a tight one on pairs and looser ones on triples. The bases are jun-cc-pV(n+d)Z for H, B to F and Al to Cl, cc-pwCVnZ for the d block, and aug-cc-pwCVnZ less its highest diffuse shell for the heavier p block, with core potentials from Cu on. The d block's outer cores and the heavier p block's d shells are correlated, and other cores are frozen. On 14 small reactions of ours, the local approximation was 0.014 eV (0.6% of their mean size) from canonical CCSD(T) on average, and at most 0.04 eV (3%), and bound every complex a little too weakly.", "charges_and_bond_orders": "Charges, Wiberg's bond orders (both in intrinsic atomic orbitals) and frontier levels are ωB97M-V's in SMD. Atoms are numbered by their lines in that point's own structure, and angles are in degrees.", "free_energies": "A free energy adds to each method's energy the zero-point and thermal terms of a rigid rotor and harmonic oscillator, with Grimme's free-rotor entropy for soft modes, at 1 mol/L. Each state is the lowest arrangement that was found for it, with no symmetry number or entropy of conformers, so values are for one bond. Changes of conformer and of hydrogen bonds, the moves of protons away from an intermediate's centre or within the reactants' and products' complexes, and a metal's uptake of water are all taken to be fast.", "barriers_and_rates": "The barrier is the largest rise in free energy along the path, from the separate reactants, their complex, or any intermediate that is reached before that rise's top. B3LYP-D4, with estimated thermal terms, judges which minima off the path are so reached. But where such a minimum seemed deep enough to raise the barrier, and its way in lay within about 30 kJ/mol of that top, ωB97M-V at 25 °C settles it for all methods. Every method's barrier is along the path that is lowest by ωB97M-V, which needn't be its own lowest. Rates are Eyring's, with no tunnelling or recrossing. The continuum is that of pure water at 25 °C at every temperature, which is a rough stand-in for a hot or concentrated bath, and its own entropy is counted in the energy. Bringing molecules together costs a gas's entropy here, so a barrier from the separate reactants probably grows too fast with temperature, by roughly 15 kJ/mol in 100 K, and these rates give no reliable activation energy."}, "known_errors": "These calculations missed their check against measurements, in every method. On 31 measured rates of molecules in water, ωB97M-V's barriers are 13 kJ/mol (17%) off on average, which is over a hundredfold in rate. It orders 49 of 53 clearly different pairs of molecules' rates rightly, but its differences are about as far off as the measured ones are large. Against 19 etch rates of Si, Ge and their compounds, each taken as one site's barrier, it's 27 kJ/mol (30%) off, and orders only 16 of 21 clear pairs rightly, so it doesn't predict selectivities. Its 22 activation energies are 30 kJ/mol (51%) too low on average. No molecule tested an oxidation, fluoride's attack on Si, or any bond of Si or Ge but Si–O, and nothing tested HfO₂, ZrO₂, a low-k film or any III–V compound but AlN. For metals, ωB97M-V's barriers are 15 kJ/mol (29%) too low on average for eight exchanges on dissolved Al and Ga. Against nine etch rates of metals' oxides they are 44 (54%) too low, and order only 8 of 14 clear pairs rightly. In our own tests, three new searches in place of the one, with an earlier and less thorough way of following them up, moved 102 barriers by 4 kJ/mol (6%) on average, 13 of them by over 10, and by at most 26. Converging and vibrating the structures again in a triple-zeta basis on every atom moved 21 smaller cases' barriers by 1.2 kJ/mol (1.4%) on average, and by at most 4. The forces leave out the grid's response. Adding it, on a finer grid, moved 34 structures' free energies by 0.3 kJ/mol on average (0.4% of a typical barrier), and by at most 3.", "separate_reactants": {"about": "The zero of every level is the cluster alone at 1 mol/L, and the etchant together with its waters at 1 mol/L, each in the continuum. That leaves out the coming together of HF and H₃O⁺ from a dilute bath, whose free energy is +21 kJ/mol by ωB97M-V at 1 mol/L, from three waters round each. The cluster's form has NH₃(Zr) and O(Zr) in place of the named form's NH₂(Zr) and OH(Zr), since none was found that is clearly lower by ωB97M-V. Its metal has taken up no more water there, so the other levels include any that it then binds.", "cluster": {"centre": "Zr2", "centre's_charge": 1.72, "centre's_neighbours": [{"atoms": "Zr2–N1", "group": "NH₃, which leaves", "length_ang": 2.323, "bond_order": 0.39, "charge": -0.81, "hydrogen_bonds_accepted": 0}, {"atoms": "Zr2–O3", "group": "OH", "length_ang": 2.021, "bond_order": 0.81, "charge": -0.9, "hydrogen_bonds_accepted": 0, "angle_from_the_leaving_atom": 111}, {"atoms": "Zr2–O4", "group": "O", "length_ang": 1.826, "bond_order": 1.63, "charge": -0.95, "hydrogen_bonds_accepted": 0, "angle_from_the_leaving_atom": 104}, {"atoms": "Zr2–O5", "group": "OH", "length_ang": 2.02, "bond_order": 0.81, "charge": -0.9, "hydrogen_bonds_accepted": 0, "angle_from_the_leaving_atom": 111}], "highest_filled_eV": -10.44, "lowest_empty_eV": 0.612}, "etchant_with_its_waters": {"molecules": "HF + H₃O⁺ + 3 H₂O", "highest_filled_eV": -12.274, "imaginary_modes_counted_as_real_per_cm": ["30i"]}}, "mechanism": "binding first: the metal takes a new group, beside its waters or in place of one, and the bond breaks afterwards", "lowest_path_found": [{"point": "the reactants' complex", "molecules": "ZrH₁₁NO₅²⁺ + F⁻ + 2 H₂O", "free_energy_at_25_C_kJ_per_mol": {"ωB97M-V": -160.1, "PBE0-D3(BJ)": -140.5, "r²SCAN-D4": -148.0, "LC-ωPBE-D3(BJ)": -158.9, "ωB97M-V in C-PCM": -197.1}, "energy_without_thermal_terms_by_ωB97M-V_kJ_per_mol": -214.3, "centre": "Zr2", "centre's_charge": 1.75, "centre's_neighbours": [{"atoms": "Zr2–N5", "group": "NH₃, which leaves", "length_ang": 2.333, "bond_order": 0.39, "charge": -0.79, "hydrogen_bonds_accepted": 0}, {"atoms": "Zr2–O1", "group": "OH", "length_ang": 1.957, "bond_order": 1.0, "charge": -0.79, "hydrogen_bonds_accepted": 0, "angle_from_the_leaving_atom": 94}, {"atoms": "Zr2–O3", "group": "OH", "length_ang": 1.944, "bond_order": 1.02, "charge": -0.78, "hydrogen_bonds_accepted": 0, "angle_from_the_leaving_atom": 88}, {"atoms": "Zr2–O4", "group": "OH₂", "length_ang": 2.215, "bond_order": 0.4, "charge": -0.73, "hydrogen_bonds_accepted": 0, "angle_from_the_leaving_atom": 85}, {"atoms": "Zr2–O9", "group": "OH₂", "length_ang": 2.207, "bond_order": 0.42, "charge": -0.7, "hydrogen_bonds_accepted": 0, "angle_from_the_leaving_atom": 167}, {"atoms": "Zr2–O10", "group": "OH₂", "length_ang": 2.238, "bond_order": 0.37, "charge": -0.72, "hydrogen_bonds_accepted": 0, "angle_from_the_leaving_atom": 82}], "imaginary_modes_counted_as_real_per_cm": ["11i"]}, {"point": "saddle 1", "what": "Between the two ends of its descents, Zr2–F6 forms.", "unstable_mode_per_cm": "105i", "that_mode_mostly_changes": ["Zr2–F6"], "free_energy_at_25_C_kJ_per_mol": {"ωB97M-V": -116.9, "PBE0-D3(BJ)": -92.2, "r²SCAN-D4": -104.6, "LC-ωPBE-D3(BJ)": -110.5, "ωB97M-V in C-PCM": -144.4}, "energy_without_thermal_terms_by_ωB97M-V_kJ_per_mol": -191.2, "centre": "Zr2", "centre's_charge": 1.78, "centre's_neighbours": [{"atoms": "Zr2–N5", "group": "NH₃, which leaves", "length_ang": 2.311, "bond_order": 0.42, "charge": -0.79, "hydrogen_bonds_accepted": 0}, {"atoms": "Zr2–O1", "group": "OH", "length_ang": 1.969, "bond_order": 0.97, "charge": -0.81, "hydrogen_bonds_accepted": 0, "angle_from_the_leaving_atom": 90}, {"atoms": "Zr2–O3", "group": "OH", "length_ang": 1.961, "bond_order": 1.0, "charge": -0.79, "hydrogen_bonds_accepted": 0, "angle_from_the_leaving_atom": 89}, {"atoms": "Zr2–O4", "group": "OH₂", "length_ang": 2.272, "bond_order": 0.36, "charge": -0.69, "hydrogen_bonds_accepted": 0, "angle_from_the_leaving_atom": 157}, {"atoms": "Zr2–F6", "group": "F", "length_ang": 2.961, "bond_order": 0.08, "charge": -0.71, "hydrogen_bonds_accepted": 2, "angle_from_the_leaving_atom": 65}, {"atoms": "Zr2–O9", "group": "OH₂", "length_ang": 2.284, "bond_order": 0.33, "charge": -0.74, "hydrogen_bonds_accepted": 0, "angle_from_the_leaving_atom": 117}, {"atoms": "Zr2–O10", "group": "OH₂", "length_ang": 2.234, "bond_order": 0.39, "charge": -0.73, "hydrogen_bonds_accepted": 0, "angle_from_the_leaving_atom": 78}]}, {"point": "intermediate 1", "what": "an intermediate with the bond whole, and a new group other than water on the metal", "molecules": "ZrH₉NO₄F⁺ + 3 H₂O", "free_energy_at_25_C_kJ_per_mol": {"ωB97M-V": -189.0, "PBE0-D3(BJ)": -163.3, "r²SCAN-D4": -171.6, "LC-ωPBE-D3(BJ)": -182.5, "ωB97M-V in C-PCM": -227.4}, "energy_without_thermal_terms_by_ωB97M-V_kJ_per_mol": -256.4, "centre": "Zr2", "centre's_charge": 1.79, "centre's_neighbours": [{"atoms": "Zr2–N5", "group": "NH₃, which leaves", "length_ang": 2.39, "bond_order": 0.33, "charge": -0.81, "hydrogen_bonds_accepted": 0}, {"atoms": "Zr2–O1", "group": "OH₂", "length_ang": 2.269, "bond_order": 0.34, "charge": -0.72, "hydrogen_bonds_accepted": 0, "angle_from_the_leaving_atom": 81}, {"atoms": "Zr2–O3", "group": "OH₂", "length_ang": 2.249, "bond_order": 0.37, "charge": -0.73, "hydrogen_bonds_accepted": 0, "angle_from_the_leaving_atom": 77}, {"atoms": "Zr2–O4", "group": "OH", "length_ang": 2.029, "bond_order": 0.78, "charge": -0.83, "hydrogen_bonds_accepted": 1, "angle_from_the_leaving_atom": 164}, {"atoms": "Zr2–F6", "group": "F", "length_ang": 1.982, "bond_order": 0.7, "charge": -0.57, "hydrogen_bonds_accepted": 0, "angle_from_the_leaving_atom": 85}, {"atoms": "Zr2–O8", "group": "OH", "length_ang": 1.947, "bond_order": 1.02, "charge": -0.79, "hydrogen_bonds_accepted": 0, "angle_from_the_leaving_atom": 90}]}, {"point": "saddle 2", "what": "Between the two ends of its descents, Zr2–N5 breaks.", "unstable_mode_per_cm": "162i", "that_mode_mostly_changes": ["Zr2–N5"], "free_energy_at_25_C_kJ_per_mol": {"ωB97M-V": -149.5, "PBE0-D3(BJ)": -118.9, "r²SCAN-D4": -132.9, "LC-ωPBE-D3(BJ)": -137.9, "ωB97M-V in C-PCM": -186.4}, "energy_without_thermal_terms_by_ωB97M-V_kJ_per_mol": -219.3, "centre": "Zr2", "centre's_charge": 1.78, "centre's_neighbours": [{"atoms": "Zr2–N5", "group": "NH₃, which leaves", "length_ang": 3.017, "bond_order": 0.11, "charge": -0.85, "hydrogen_bonds_accepted": 1}, {"atoms": "Zr2–O1", "group": "OH", "length_ang": 1.995, "bond_order": 0.88, "charge": -0.85, "hydrogen_bonds_accepted": 0, "angle_from_the_leaving_atom": 79}, {"atoms": "Zr2–O3", "group": "OH₂", "length_ang": 2.286, "bond_order": 0.34, "charge": -0.71, "hydrogen_bonds_accepted": 0, "angle_from_the_leaving_atom": 130}, {"atoms": "Zr2–O4", "group": "OH", "length_ang": 1.994, "bond_order": 0.91, "charge": -0.83, "hydrogen_bonds_accepted": 0, "angle_from_the_leaving_atom": 152}, {"atoms": "Zr2–F6", "group": "F", "length_ang": 1.993, "bond_order": 0.66, "charge": -0.58, "hydrogen_bonds_accepted": 0, "angle_from_the_leaving_atom": 67}, {"atoms": "Zr2–O9", "group": "OH₂", "length_ang": 2.292, "bond_order": 0.33, "charge": -0.72, "hydrogen_bonds_accepted": 0, "angle_from_the_leaving_atom": 62}, {"atoms": "Zr2–O10", "group": "OH₂", "length_ang": 2.263, "bond_order": 0.35, "charge": -0.71, "hydrogen_bonds_accepted": 0, "angle_from_the_leaving_atom": 78}]}, {"point": "the products' complex", "molecules": "ZrH₇O₅F + NH₄⁺ + 2 H₂O", "free_energy_at_25_C_kJ_per_mol": {"ωB97M-V": -198.2, "PBE0-D3(BJ)": -173.1, "r²SCAN-D4": -183.5, "LC-ωPBE-D3(BJ)": -192.7, "ωB97M-V in C-PCM": -239.1}, "energy_without_thermal_terms_by_ωB97M-V_kJ_per_mol": -261.6, "centre": "Zr2", "centre's_charge": 1.76, "centre's_neighbours": [{"atoms": "Zr2–N5", "group": "NH₄, which leaves", "length_ang": 3.901, "bond_order": 0, "charge": -0.62, "hydrogen_bonds_accepted": 0}, {"atoms": "Zr2–O1", "group": "OH", "length_ang": 2.035, "bond_order": 0.75, "charge": -0.85, "hydrogen_bonds_accepted": 1}, {"atoms": "Zr2–O3", "group": "OH", "length_ang": 1.995, "bond_order": 0.87, "charge": -0.86, "hydrogen_bonds_accepted": 0}, {"atoms": "Zr2–O4", "group": "OH₂", "length_ang": 2.345, "bond_order": 0.29, "charge": -0.72, "hydrogen_bonds_accepted": 0}, {"atoms": "Zr2–F6", "group": "F", "length_ang": 2.017, "bond_order": 0.62, "charge": -0.61, "hydrogen_bonds_accepted": 0}, {"atoms": "Zr2–O9", "group": "OH", "length_ang": 2.029, "bond_order": 0.77, "charge": -0.84, "hydrogen_bonds_accepted": 1}, {"atoms": "Zr2–O10", "group": "OH₂", "length_ang": 2.341, "bond_order": 0.29, "charge": -0.72, "hydrogen_bonds_accepted": 0}]}], "barrier": {"at_25_C_kJ_per_mol": {"ωB97M-V": 43.2, "PBE0-D3(BJ)": 48.3, "r²SCAN-D4": 43.5, "LC-ωPBE-D3(BJ)": 48.4, "ωB97M-V in C-PCM": 52.7}, "range_over_the_methods_kJ_per_mol": 9.5, "that_range_as_percent_of_ωB97M-V's_barrier": 22, "by_ωB97M-V_it_runs": "from the reactants' complex to saddle 1", "its_parts_by_ωB97M-V_kJ_per_mol": {"energy_in_a_vacuum": 33.8, "the_continuum": -10.7, "zero_point_energy": 10.6, "thermal_enthalpy": -5.5, "minus_T_times_entropy": 15.0}, "the_same_rise_by_the_structures'_B3LYP-D4_kJ_per_mol": 55.3}, "rates": [{"celsius": 25, "barrier_by_ωB97M-V_kJ_per_mol": 43.2, "log10_of_the_rate_per_second_with_1_mol_per_L_of_etchant_with_its_parts_together": {"ωB97M-V": 5.2, "PBE0-D3(BJ)": 4.3, "r²SCAN-D4": 5.2, "LC-ωPBE-D3(BJ)": 4.3, "ωB97M-V in C-PCM": 3.6}}, {"celsius": 80, "barrier_by_ωB97M-V_kJ_per_mol": 45.2, "log10_of_the_rate_per_second_with_1_mol_per_L_of_etchant_with_its_parts_together": {"ωB97M-V": 6.2, "PBE0-D3(BJ)": 5.4, "r²SCAN-D4": 6.1, "LC-ωPBE-D3(BJ)": 5.4, "ωB97M-V in C-PCM": 4.8}}], "net_reaction": {"about": "That bond's reaction with the neutral reagent, between separate molecules in the continuum with no explicit water, each at 1 mol/L but for water, which is pure. The form of [NH2][Zr]([OH])([OH])[OH] that is used has NH₃(Zr) and O(Zr) in place of the named form's NH₂(Zr) and OH(Zr), since none was found that is clearly lower by ωB97M-V. Against eight measured equilibria, ωB97M-V's net reactions are 28 kJ/mol (109%) too favourable for the four in which HF replaces a borate's OH, and 6 (47%) off on average for the rest. Against the NBS tables (Wagman et al., J. Phys. Chem. Ref. Data 11, Suppl. 2, 1982), ωB97M-V in SMD hydrates a lone HF 14 kJ/mol (43%) too weakly, and a water 4 kJ/mol (16%) too strongly, which by itself makes the side with HF too high.", "smiles": "F + [NH2][Zr]([OH])([OH])[OH] >> N + [OH][Zr]([OH])([OH])[F]", "free_energy_at_25_C_kJ_per_mol": {"ωB97M-V": -121.6, "PBE0-D3(BJ)": -114.5, "r²SCAN-D4": -119.2, "LC-ωPBE-D3(BJ)": -122.5, "CCSD(T)": -98.1, "ωB97M-V in C-PCM": -130.4}, "energy_without_thermal_terms_by_ωB97M-V_kJ_per_mol": -105.6}, "starts_in_the_search": 9668, "series": ["M(OH)₃–NH₂, in which what changes is the element M", "Zr(OH)₃–NH₂ with each etchant"], "structures_ang": {"the separate cluster": ["N -1.681 -0.225 0.005", "Zr 0.607 0.172 0.065", "O 1.585 -1.410 0.855", "O 0.767 1.619 1.166", "O 1.312 0.626 -1.773", "H -2.062 -0.425 0.936", "H -2.203 0.583 -0.354", "H 1.989 -1.422 1.735", "H -1.929 -1.023 -0.591", "H 1.614 1.505 -2.043"], "the reactants' complex": ["O -0.299 -2.970 -0.514", "Zr -0.818 -1.105 -0.221", "O -2.700 -1.119 -0.708", "O -0.913 1.050 0.282", "N -1.460 -1.459 1.994", "F 0.777 2.811 -0.036", "O 2.440 1.379 1.319", "O 1.136 1.905 -2.431", "O 0.063 -0.415 -2.123", "O 1.178 -0.815 0.750", "H 0.450 -3.578 -0.461", "H -3.620 -0.832 -0.676", "H 1.855 2.033 0.841", "H -2.096 -2.257 2.084", "H -1.952 -0.649 2.383", "H -0.213 1.800 0.168", "H -0.664 -1.643 2.611", "H 1.025 2.346 -1.540", "H 2.395 1.622 2.257", "H -1.790 1.463 0.295", "H 0.655 2.461 -3.062", "H 0.576 -1.047 -2.651", "H 0.473 0.512 -2.266", "H 1.832 -1.529 0.696", "H 1.669 0.035 1.010"], "saddle 1": ["O -1.630 1.442 1.861", "Zr -0.237 0.293 1.078", "O 0.441 -0.452 2.759", "O 1.798 1.304 1.086", "N -1.744 -1.455 0.972", "F -2.202 0.439 -1.132", "O 2.887 0.440 -1.221", "O -1.046 -1.446 -2.433", "O -0.209 1.759 -0.674", "O 0.669 -0.998 -0.504", "H -2.338 1.948 1.436", "H 1.309 -0.609 3.156", "H 2.828 0.997 -2.015", "H -2.415 -1.230 0.229", "H -2.271 -1.568 1.842", "H 2.383 1.087 1.830", "H -1.330 -2.365 0.751", "H -1.548 -2.272 -2.354", "H 3.781 0.060 -1.235", "H 2.322 1.137 0.257", "H -1.616 -0.738 -2.009", "H -1.090 1.419 -1.062", "H -0.323 2.696 -0.449", "H 0.088 -1.278 -1.280", "H 1.494 -0.610 -0.888"], "intermediate 1": ["O -1.126 0.935 0.035", "Zr -0.600 -0.886 1.283", "O 0.983 -1.017 -0.310", "O 0.760 0.145 2.380", "N -1.745 -1.985 -0.504", "F -0.213 -2.722 1.921", "O 0.513 -0.149 -2.778", "O -2.297 -0.561 2.179", "O 2.599 0.970 0.598", "O 0.899 2.125 -1.211", "H -1.761 1.566 0.406", "H 1.753 -0.433 -0.098", "H 0.524 0.715 3.126", "H -2.175 -1.326 -1.160", "H -2.502 -2.574 -0.145", "H -0.413 1.460 -0.431", "H -0.411 -0.225 -3.064", "H 0.607 0.774 -2.457", "H -1.141 -2.598 -1.061", "H 0.758 -0.806 -1.263", "H -3.180 -0.172 2.207", "H 3.530 0.993 0.864", "H 2.063 0.797 1.415", "H 1.640 1.887 -0.603", "H 0.935 3.086 -1.330"], "saddle 2": ["O -2.229 2.239 -0.034", "Zr -0.369 1.539 0.132", "O 0.426 0.852 -1.898", "O 0.502 3.195 -0.556", "N -1.777 -0.026 2.294", "F 0.019 2.209 1.969", "O 2.304 -2.137 -0.171", "O 0.301 -1.817 -1.970", "O -1.410 -0.418 -0.448", "O 1.260 0.136 0.839", "H -3.035 1.711 0.054", "H 0.479 -0.117 -2.109", "H 2.295 -2.886 0.448", "H -2.781 -0.199 2.388", "H -1.579 0.821 2.832", "H -0.897 -1.128 -0.907", "H -1.302 -0.789 2.784", "H 0.173 -2.445 -2.697", "H 3.229 -2.051 -0.455", "H 0.608 3.440 -1.486", "H 1.069 -2.129 -1.435", "H -1.665 -0.727 0.447", "H 1.231 1.270 -2.242", "H 1.626 -0.702 0.449", "H 1.522 0.159 1.772"], "the products' complex": ["O 2.074 0.267 0.256", "Zr 0.105 0.769 0.143", "O -0.549 -0.977 -0.567", "O 0.397 1.254 -2.132", "N 2.229 -2.302 1.271", "F 0.409 2.759 0.271", "O 0.029 -2.004 2.997", "O -2.174 1.126 -3.059", "O -0.456 0.500 2.075", "O -2.066 1.488 -0.355", "H 2.773 0.874 0.537", "H -1.039 -1.333 -1.319", "H 1.418 -2.318 1.936", "H 2.085 -2.997 0.531", "H 2.281 -1.336 0.849", "H -0.456 1.219 -2.630", "H 3.098 -2.520 1.770", "H -2.537 1.810 -3.643", "H -0.741 -2.554 2.785", "H 0.793 2.115 -2.340", "H -2.512 0.283 -3.403", "H -0.213 -1.089 2.692", "H -0.380 1.170 2.770", "H -2.292 2.401 -0.117", "H -2.275 1.394 -1.317"]}, "run_times": ["search by a learned potential (OrbMol-v2) plus a model of solvation (25 atoms): 726 s on 32 vCPUs (AMD EPYC).", "convergence of saddles, with the descents to their ends, by B3LYP-D4 in C-PCM water, in PySCF, 2 runs (25 atoms): 583 to 692 s each on 8 vCPUs (AMD EPYC).", "relaxation of the lowest candidates by B3LYP-D4 in C-PCM water, in PySCF, 3 runs (25 atoms): 377 to 483 s each on 8 vCPUs (AMD EPYC, Intel Xeon).", "search by a learned potential (OrbMol-v2) plus a model of solvation, 6 runs (10 to 25 atoms): 28 to 1,639 s each on 16 vCPUs (AMD EPYC, Intel Xeon).", "vibrations by B3LYP-D4 in C-PCM water, in PySCF, 5 runs (25 atoms): 691 to 988 s each on 16 vCPUs (AMD EPYC, Intel Xeon).", "def2-TZVPD single points in PySCF, in four functionals in SMD water, and in ωB97M-V also in C-PCM and a vacuum, 10 runs (2 to 25 atoms): 11 to 948 s each on 4 vCPUs (AMD EPYC).", "search by a learned potential (OrbMol-v2) plus a model of solvation, 4 runs (2 to 10 atoms): 11 to 240 s each on 4 vCPUs (AMD EPYC).", "relaxation of the lowest candidates by B3LYP-D4 in C-PCM water, in PySCF, 9 runs (2 to 15 atoms): 12 to 165 s each on 4 vCPUs (AMD EPYC, Intel Xeon).", "vibrations by B3LYP-D4 in C-PCM water, in PySCF, 5 runs (2 to 15 atoms): 7 to 311 s each on 4 vCPUs (AMD EPYC)."]}